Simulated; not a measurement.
{"formula": "Ba4TaP4", "space_group": "P4_2/nmc", "property": "electric field gradients and quadrupole couplings", "method": {"name": "r²SCAN+rVV10", "program": "dft", "known_error": "In our tests on 74 crystals, none a known magnet or with a U, 83 quadrupole couplings lay typically 10% from the measured ones, but small ones can be far off, and in four salts with nearly degenerate d orbitals Fe's Mössbauer splittings were mostly 1.6 to 3 times too large."}, "notes": ["The gradients are for atoms at rest. Vzz is the tensor's principal value of largest size. A coupling is the size of eQVzz/h, for the isotope's tabulated quadrupole moment Q (Stone, IAEA, INDC(NDS)-0833, 2021).", "Spin–orbit coupling is left out, which can move the gradients at and beside Ta. In our tests it moved some heavy elements' by next to nothing, and Bi's in Bi₂Se₃ by over half.", "The gradients are those of the magnetic state, whose order, uneven filling of the orbitals or slight distortion can give a site a gradient or an asymmetry that the structure's symmetry forbids. Where it makes a site's atoms differ, the largest is given. An NQR line leaves out the hyperfine field of that order, which would split it.", "The remaining notes are on the crystal's structure and ground state.", "r²SCAN+rVV10 can give a metal moments that are too large, or that the real one lacks, and can choose the wrong order."], "caution": "Some of these results are doubtful; see the notes after them.", "values": {"sites": {"Ba": {"Vzz_1e21_V_per_m2": 3.72, "asymmetry": 0.01, "Vzz_axis": "at 31° to its shortest bond (to P)", "isotope": "137Ba", "quadrupole_coupling_size_MHz": 21.2, "highest_NQR_line_MHz": 10.6}, "Ta": {"Vzz_1e21_V_per_m2": 3.22, "asymmetry": 0.0, "isotope": "181Ta", "quadrupole_coupling_size_MHz": 247, "highest_NQR_line_MHz": 52.9}, "P": {"Vzz_1e21_V_per_m2": -2.57, "asymmetry": 0.58}}}, "structure": {"origin_choice": 2, "cell": {"a": 9.214, "c": 6.798}, "sites": [["Ba", "8g", 0.25, 0.0307, 0.5772], ["Ta", "2a", 0.75, 0.25, 0.75], ["P", "8g", 0.25, 0.5338, 0.0535]], "relaxed_in": "r²SCAN+rVV10", "starting_structure": "a calculated one from the Alexandria database"}, "ground_state": {"method": "r²SCAN+rVV10", "program": "dft", "energy_above_hull_meV_per_atom": 70, "magnetic_order": "ferromagnetic"}, "notes_on_the_results": {"notes": ["Among the atoms of Ba, Vzz lies along 4 different directions.", "At Ta and P, a coarser mesh of k-points may change the gradient by up to a quarter, or by 0.04 × 10²¹ V/m² where it is small."]}, "run_times": {"this_property": ["r²SCAN+rVV10 single point with electric field gradients, 2 runs (18 atoms, spin-polarised): 42 s (160 k-points) and 53 s (320 k-points) on 16 vCPUs (AMD EPYC)."]}}